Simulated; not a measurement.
{"formula": "V3O5", "space_group": "P2/c", "property": "relaxed structure and formation energy", "method": {"name": "r²SCAN+U (U = 1 eV on V)", "program": "dft", "known_error": "On oxides and halides with a U in our tests, it missed measured formation enthalpies by 0.03 eV per atom and volumes by 1% on average. Its competing phases and elements may have used any of our builds. Put on one zero, their energies agreed within 0.13 meV per atom in nine of ten, but about one magnetic run in fifty ended in another state."}, "notes": ["A learned potential took the relaxation's first steps, and DFT finished it. No distortion of lower symmetry was looked for, except any that an order of spins or orbitals brings, so the crystal may be unstable against one.", "The hull is built from a list of measured and predicted phases of these elements, in the same method. Most of those were relaxed by a learned potential and then loosely by DFT, which in a few left the potential's cell as it was.", "The energies of the metals with a U, and of O₂, F₂ and Cl₂, each have a shift that is fitted to measured formation enthalpies.", "A label such as V1 counts that element's sites, in the structure's order.", "The formation energy is relative to V's fitted energy and O₂'s fitted energy.", "In our tests on oxides, the gap in r²SCAN with a U missed measured ones by 0.5 eV on average, and was about as often too wide as too narrow.", "r²SCAN+U can choose the wrong magnetic order, or give one to a crystal that really has none."], "caution": "Some of these results are doubtful; see the notes after them.", "values": {"formation_energy_eV_per_atom": -2.521, "energy_above_hull_meV_per_atom": 0, "band_gap_eV": 0.56, "gap_is_direct": false, "least_direct_gap_eV": 0.63, "density_g_per_cm3": 4.69, "volume_Å3_per_atom": 10.3, "magnetic_order": "ferromagnetic", "kind_of_order_is_decided_in_this_method": true, "net_moment_μB_per_formula_unit": 5.0, "dimensions_of_bonding": 3, "is_polar": false, "nearest_neighbours_Å": {"V–O": 1.73}, "neighbours": {"V1, V2 and V3": "6 O at 1.89 to 2.14 Å [VO₆ octahedron, uneven bonds, angles 76 to 110°]", "V4": "6 O at 1.73 to 2.19 Å [VO₆ octahedron, uneven bonds, angles 76 to 109°]", "O1, O2, O3 and O6": "4 V at 1.95 to 2.19 Å", "O4": "3 V (1 at 1.73, 1 at 2.03 and 1 at 2.05 Å)", "O5": "3 V (1 at 1.89, 1 at 1.92 and 1 at 1.96 Å)"}, "shortest_distances_of_other_pairs_Å": {"V–V": 2.78}, "lowest_mixture_of_other_formulas": [{"formula": "V4O7", "space_group": "P-1", "share_of_atoms": 0.688, "formation_energy_eV_per_atom": -2.505, "structure_is_from": "the Materials Project"}, {"formula": "V2O3", "space_group": "C2/c", "share_of_atoms": 0.312, "formation_energy_eV_per_atom": -2.517, "structure_is_from": "the Materials Project"}], "energy_above_that_mixture_meV_per_atom": -12}, "measured": ["Measured at an unlisted temperature: a = 9.859 Å, b = 5.042 Å, c = 6.991 Å and β = 109.48° (Åsbrink, Acta Crystallographica B 36, 1332, 1980; COD 2106479). The relaxed volume is 0.6% larger. In the measured cell, the relaxed fractional coordinates put every atom within 0.03 Å of its measured place.", "The measured magnetic order is antiferromagnetic, at low temperature (quoted by Hu et al., Chemical Reviews, 2023).", "The measured ordered moment of its V atoms is 1.28 μB, the largest among four V sites, at 1.5 K, by neutron diffraction, on a powder (Aguilar-Maldonado et al., Chemistry of Materials, 2022).", "The measured Néel temperature is 75 K (quoted by Baldassarre et al., arXiv:cond-mat/0701742, 2007).", "The measured pressure of the first change of structure is about 6.3 GPa, to the I2/c structure, by x-ray diffraction (quoted by Baldassarre et al., arXiv:cond-mat/0701742, 2007).", "A real order can be non-collinear, or repeat over a longer distance than any of the few arrangements that are calculated.", "An ordered moment that is measured by neutrons includes the orbital part, and in an antiferromagnet is lowered by zero-point fluctuations of the spins, while a calculated one is the spin within a sphere.", "Measured: density 4.76 g/cm³ (Magnéli phase).", "Measured: density 4.72 g/cm³ (low-temperature phase, 298 K, calculated from X-ray cell).", "Measured: formation enthalpy -1933 kJ/mol, or -2.5043 eV/atom (298 K).", "Measured: formation enthalpy -462 kcal/mol, or -2.5 eV/atom (298 K).", "Measured: formation enthalpy -1946 kJ/mol (298 K).", "Measured: optical gap 0.62 eV (monoclinic, low-temperature, below the 430 K transition, optical data).", "Measured: optical gap 0.62 eV (298 K).", "Measured: optical gap 0.62 eV (semiconducting low-temperature phase, single crystal, 296 K, direct-transition plot, approximate, reflectance).", "Measured: volume 10.24 Å³/atom (diffraction)."], "structure": {"cell": {"a": 9.862, "b": 5.083, "c": 6.96, "beta": 109.14}, "sites": [["V", "2a", 0, 0, 0], ["V", "2b", 0.5, 0.5, 0], ["V", "4g", 0.1301, 0.495, 0.4082], ["V", "4g", 0.3662, 0.0032, 0.0916], ["O", "2e", 0, 0.1853, 0.25], ["O", "2f", 0.5, 0.2951, 0.25], ["O", "4g", 0.0781, 0.3413, 0.6357], ["O", "4g", 0.1992, 0.15, 0.0345], ["O", "4g", 0.3142, 0.3404, 0.4777], ["O", "4g", 0.4181, 0.1509, 0.863]], "relaxed_in": "r²SCAN+U (U = 1 eV on V)", "before_relaxation": {"source": "a measured one from the Crystallography Open Database", "space_group": "P2/c", "cell": {"a": 9.859, "b": 5.042, "c": 6.991, "beta": 109.48}, "sites": [["V", "2a", 0, 0, 0], ["V", "2b", 0.5, 0.5, 0], ["V", "4g", 0.1291, 0.4966, 0.4086], ["V", "4g", 0.3678, 0.0063, 0.0893], ["O", "2e", 0, 0.1852, 0.25], ["O", "2f", 0.5, 0.2972, 0.25], ["O", "4g", 0.0789, 0.3412, 0.6366], ["O", "4g", 0.2002, 0.1474, 0.0381], ["O", "4g", 0.3133, 0.3401, 0.4737], ["O", "4g", 0.418, 0.1518, 0.8608]]}}, "notes_on_the_results": {"notes": ["Through their 6 O, V1 and V2 each share edges with 4 V, and corners with 8 V (V–O–V 118 to 139°). Through their 6 O, V3 and V4 each share a face with 1 V, edges with 3 V, and corners with 7 V (V–O–V 123 to 139°).", "Another structure of this formula, in space group P-1, lies 2 meV per atom above the crystal, which counts as a tie, and has nearly the same volume.", "Occupations of the d shells' natural orbitals, out of 1 for each spin, with U = 1 eV on V: V1, majority 0.96, 0.93, 0.30, 0.23, 0.18 and minority 0.23, 0.19, 0.09, 0.08, 0.07; V2, majority 0.96, 0.94, 0.30, 0.23, 0.18 and minority 0.22, 0.20, 0.10, 0.07, 0.06; V3, majority 0.96, 0.92, 0.28, 0.24, 0.21 and minority 0.22, 0.19, 0.12, 0.08, 0.07; V4, majority 0.96, 0.38, 0.34, 0.30, 0.25 and minority 0.28, 0.25, 0.17, 0.15, 0.09.", "The electrons with a U may settle in several states, and this is the lowest that a search found in this cell.", "The band gap is indirect, from a point near k = (0.44, 0.5, −0.3) to Γ. Both edges of the gap belong to the majority spin. The least direct gap within one spin lies at a point near k = (0, 0.11, 0). Here k is in the reciprocal axes of the conventional cell."]}, "run_times": {"relaxation_and_ground_state": ["The learned potential PET-OMat, first guess at the structure, which DFT may not use (32 atoms): 11 s on 4 vCPUs (AMD EPYC).", "r²SCAN+U single point, 5 runs (32 atoms, spin-polarised): from 11 s (18 k-points, light settings) to 1.9 min (144 k-points) on 4 vCPUs, summing to 4.4 min.", "r²SCAN+U single point, 40 runs: from 8 s (32 atoms, 60 k-points, light settings) to 58 s (64 atoms, 36 k-points, spin-polarised, light settings) on 16 vCPUs, summing to 16 min.", "r²SCAN+U search for the lowest filling of the orbitals, 2 runs (32 atoms, 8 k-points, spin-polarised, light settings): 35 s to 3.5 min each on 4 vCPUs (Intel Xeon).", "r²SCAN+U relaxation, 8 runs (spin-polarised): from 25 s (32 atoms, 120 k-points, 2 steps) to 85 s (64 atoms, 32 k-points, 10 steps) on 16 vCPUs, summing to 7.5 min.", "r²SCAN+U relaxation, 2 runs (32 atoms, spin-polarised): 5 s (120 k-points, 2 steps) and 8 s (60 k-points, 12 steps) on one H100 GPU.", "r²SCAN+U relaxation, 2 runs (32 atoms, 60 k-points, spin-polarised): 97 s (7 steps) and 2.8 min (8 steps) on 4 vCPUs.", "r²SCAN+U single point with band energies (32 atoms, 120 k-points, bands at 131 k-points, spin-polarised): 5 s on one H100 GPU.", "r²SCAN+U single point with band energies, 2 runs (32 atoms, 120 k-points, spin-polarised): 71 s (bands at 25 k-points) and 1.7 min (bands at 10 k-points) on 4 vCPUs (Intel Xeon).", "Together these used 7.3 vCPU-hours and 17 s of an H100."]}}